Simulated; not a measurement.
{"material": "amorphous Al₅₃Y₂₄Hf₂₃ oxide", "family": "amorphous high-κ oxides", "design": {"base": "Al", "second": "Hf", "second_percent": 23, "third": "Y", "third_percent": 24, "fourth": null, "fourth_percent": 0, "nitrogen": 0}, "nominal_atomic_percent": {"Al": 20.27, "Hf": 8.8, "O": 61.76, "Y": 9.18}, "method": "The learned potential PET-MAD-S 1.6 cooled 6 melts of about 102 atoms (starting temperature 4000 to 4400 K) at 89 to 97 K/ps, with its pressure corrected to DFT's, to 45% of their starting temperature, and then to 300 K in a few ps. r²SCAN+rVV10 then relaxed each glass's atoms and volume at 0 K. Springs kept the hot anions from pairing. So fast a quench leaves more disorder than a real glass has, and the composition may really crystallise or unmix. VASP then calculated the cells in r²SCAN+rVV10 at one k-point, without spin. A cell counts as relaxed if no force is over 0.15 eV/Å. A learned potential proposes how the ions follow a strain or a field, and directions in which it slides are pinned. That can leave one cell's modulus a fifth too high. The moduli are Voigt's averages, an upper bound. Neighbours are counted within 1.32 times the cation's usual distance to its three nearest anions, and their means are over the cations. The mean bond length averages each kind of bond's median. The formation energy is from the elements' crystals and molecules, whose runs had their own cutoff and k-meshes, with no correction. The electrons' responses are plain r²SCAN's. The spectrum is of independent electrons on a finer mesh, with the empty bands raised by HSE06's shift. Tauc's line is fitted where α is 30,000 to 200,000 per cm, and no gap is given where it ends well below the cells' lowest transitions. The index is at 633 nm, from ε∞ in a finite field, with that spectrum's dispersion.", "check_against_measurements": {"summary": "Against measurements on dense films and bulk glasses of oxides and oxynitrides, this method's mean error, and its root-mean-square error in a change, were: density 1% low and 5% (45 cases); Young's modulus 18% low and 21% (29 cases); index 1% high and 3% (34 cases); dielectric constant κ 3% low and 37% (76 cases); Tauc gap 13% low and 23% (31 cases, and 1 with no value). Over amorphous materials of all sorts, they were 1% high and 2% for 50 bond lengths, and 1% high and 13% for 53 coordination numbers. No formation energy or thermal conductivity was compared.", "properties": {"density": {"bar": "met", "least_change_taken_as_resolved": "12%"}, "Young's modulus": {"bar": "missed, with an error in a change of 21% (23% among films), against a bar of 11% and 64% for predicting no change", "least_change_taken_as_resolved": "26%"}, "refractive index": {"bar": "missed, with an error in a change of 4.1% among films, against a bar of 3.5% and 19% for predicting no change", "least_change_taken_as_resolved": "7%"}, "dielectric constant κ": {"bar": "missed, with an error in a change of 37% (45% among films), against a bar of 15% and 90% for predicting no change", "least_change_taken_as_resolved": "57%"}, "Tauc gap": {"bar": "missed, with an error in a change of 23%, against a bar of 9% and 39% for predicting no change", "least_change_taken_as_resolved": "26%"}, "mean bond length": {"bar": "missed, with an error in a change of 2.7% among films, against a bar of 2% and 22% for predicting no change", "least_change_taken_as_resolved": "4%"}, "mean coordination number": {"bar": "missed, with an error in a change of 13% (15% among films), against a bar of 10% and 69% for predicting no change", "least_change_taken_as_resolved": "17%"}}}, "density_g_per_cm3": {"mean": 5.392, "standard_error": 0.034, "cells": 6}, "youngs_modulus_gpa": {"mean": 131.57, "standard_error": 2.334, "cells": 6}, "refractive_index": {"mean": 1.856, "standard_error": 0.004, "cells": 4}, "static_dielectric_constant": {"mean": 12.938, "standard_error": 0.188, "cells": 4}, "tauc_gap_ev": {"mean": 5.774, "standard_error": 0.026, "cells": 4}, "mean_coordination": {"mean": 5.385, "standard_error": 0.059, "cells": 6}, "mean_bond_length_angstrom": {"mean": 2.026, "standard_error": 0.004, "cells": 6}, "formation_energy_ev_per_atom": {"mean": -3.507, "standard_error": 0.002, "cells": 6}, "reuss_lower_bound_on_youngs_modulus_gpa": 116.544, "neighbours": {"Al": {"O": {"number": 4.524, "median_distance_angstrom": 1.8}}, "Hf": {"O": {"number": 6.148, "median_distance_angstrom": 2.093}}, "O": {"Al": {"number": 1.484, "median_distance_angstrom": 1.8}, "Hf": {"number": 0.878, "median_distance_angstrom": 2.093}, "Y": {"number": 0.971, "median_distance_angstrom": 2.31}}, "Y": {"O": {"number": 6.554, "median_distance_angstrom": 2.31}}}, "spectrum": {"note": "Near and below the gap it includes the defect states that so fast a quench leaves.", "photon_energy_ev": [4.8, 5.3, 5.8, 6.3, 6.8, 7.3, 7.8, 8.3, 8.8], "epsilon_2": [0.0, 0.002, 0.04, 0.226, 0.706, 1.526, 2.457, 3.157, 3.599]}, "notes_on_the_results": {"remarks": ["HSE06's highest filled and lowest empty levels at Γ, which may be a defect's, lie 5.55, 5.31, 5.67, 5.34 eV apart in the cells. It puts the six levels on each side of the gap 1.13 eV further apart, on average, than r²SCAN does.", "Tauc's line is fitted to the cells' mean r²SCAN spectrum of independent electrons, raised by that much, where α is 30,000 to 200,000 cm⁻¹. α first reaches 10,000 cm⁻¹ at 6.00 eV and 100,000 cm⁻¹ at 6.80 eV.", "The cells' own indices are 1.861, 1.847, 1.864, 1.851, and those cells' mean density is 5.345 g/cm³."]}, "run_times": ["melt and quench on the learned potential PET-MAD-S 1.6 (with VASP's single points, to correct its pressure), 6 runs (102 atoms): 3,883 to 7,679 s each on 4 vCPUs (AMD EPYC, Intel Xeon).", "r²SCAN+rVV10 relaxation in VASP, 6 runs (102 atoms): 273 to 549 s each on 16 vCPUs (AMD EPYC, Intel Xeon).", "r²SCAN response to a field in VASP, 4 runs (102 atoms): 804 to 1,636 s each on 16 vCPUs (AMD EPYC).", "r²SCAN+rVV10 force constants in VASP, 4 runs (102 atoms): 471 to 1,044 s each on 16 vCPUs (AMD EPYC, Intel Xeon).", "r²SCAN+rVV10 elastic constants in VASP, 6 runs (102 atoms): 688 to 1,534 s each on 16 vCPUs (AMD EPYC, Intel Xeon).", "HSE06 levels in VASP, 4 runs (102 atoms): 142 to 356 s each on 16 vCPUs (AMD EPYC).", "r²SCAN optical spectrum in VASP, 4 runs (102 atoms): 452 to 703 s each on 16 vCPUs (AMD EPYC, Intel Xeon)."]}